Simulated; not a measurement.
{"formula": "As2Se3", "space_group": "P2_1/c", "property": "a dopant's or impurity's charge states, levels and formation energy", "of": {"defect": "interstitial W"}, "series": ["Guests between the atoms in As2Se3 (P2_1/c)", "W between the atoms in different crystals"], "results": {"r²SCAN+rVV10": {"method": {"name": "r²SCAN+rVV10 supercell at one k-point, searched from several starting structures in PBEsol, corrected for its size, and set against HSE06's band edges, with the energies of the states that are stable or nearly so from a larger supercell of 120 atoms at four k-points", "program": "VASP 6.6.1 for the supercells and the alignment of the band edges, and our DFT code for the host's permittivities, gap in HSE06 and competing phases, with our own scripts for the search, the relaxations and the size correction", "known_error": "As it's run here, against 10 measured levels of interstitials (all in Si or Ge), this method was 0.08 eV off on average, or 7% of the gap (18% at worst), where guessing mid-gap is 27% off. Any that it didn't find in the gap (2) count as at its edge. That passed our mark. As it's run here, against 33 measured levels of 4d and 5d metals on a site (21 in Si or Ge), this method was 0.18 eV off on average, or 14% of the gap (35% at worst), and mostly too high, where guessing mid-gap is 26% off. Any that it didn't find in the gap (5) count as at its edge. That passed our mark. The tests of the method as it's run here weren't blind: the calculation, and our rules for which values count, were refined after results on those cases had been seen, though nothing was fitted to them. Formation energies were checked only for 8 interstitial 3d metals in Si, and were 0.43 eV (16%) from measured ones on average, and mostly too low.", "formation_energies": "They are VASP's, all raised by 0.01 eV, which is our DFT code's difference from it on single points at a charge of 0, each with its own elements. That is because VASP's PAW files here are lighter."}, "values": {"host_band_gap_in_HSE06_eV": 2.0, "stable_charges": [3, 2, 1, 0, -2], "transition_levels": [{"charges": "+3/+2", "above_valence_band_eV": 0.17, "below_conduction_band_eV": 1.83}, {"charges": "+2/+1", "above_valence_band_eV": 0.49, "below_conduction_band_eV": 1.51}, {"charges": "+1/0", "above_valence_band_eV": 0.89, "below_conduction_band_eV": 1.1}, {"charges": "0/-2", "above_valence_band_eV": 1.51, "below_conduction_band_eV": 0.49}], "formation_energy_with_fermi_level_at_valence_band_top_eV": {"+5": 2.16, "+4": 1.65, "+3": 1.59, "+2": 1.76, "+1": 2.25, "0": 3.15, "-1": 4.79, "-2": 6.16, "-3": 8.59, "-4": 10.76}, "formation_energy_with_fermi_level_in_mid_gap_eV": 3.15, "growth_for_these_energies": {"favours_the_defect": "most", "chemical_potentials_from_elements_at_0_K_eV": {"W": -1.38}, "in_equilibrium_with": ["elemental As", "solid WSe₂ from the Materials Project"]}, "unpaired_electrons": {"+3": 3, "+2": 0, "+1": 1, "0": 0, "-2": 0}, "capture_of_a_carrier": {"check_of_the_relaxation_energy": {"method": "r²SCAN+rVV10 in VASP, on its own structures, corrected for each cell's size", "in_the_first_supercell_at_one_k_point_eV": 0.14, "in_120_atoms_with_four_k_points_eV": 0.15}, "charge_before": 1, "captures": "electron", "zero_phonon_line_eV": 1.1, "relaxation_energy_eV": 0.14, "mean_phonon_energy_meV": 19, "huang_rhys_factor": 7.4, "classical_barrier_to_nonradiative_capture_eV": 1.65, "emission_peak_if_radiative_eV": 0.96, "emission_width_at_300_K_eV": 0.21}}, "bader_charges": {"method": "Bader's partition of r²SCAN+rVV10's density in our DFT code, on VASP's structures and spins, in units of e. They are usually much smaller than formal charges.", "by_the_cell's_charge": {"+3": {"guest": 1.28, "nearest_neighbours": [{"element": "Se", "count": 6, "mean_charge": -0.41, "in_the_perfect_crystal": -0.34}]}, "+2": {"guest": 1.25, "nearest_neighbours": [{"element": "As", "count": 2, "mean_charge": 0.29, "in_the_perfect_crystal": 0.54}, {"element": "Se", "count": 4, "mean_charge": -0.39, "in_the_perfect_crystal": -0.37}]}, "+1": {"guest": 1.22, "nearest_neighbours": [{"element": "As", "count": 2, "mean_charge": 0.22, "in_the_perfect_crystal": 0.54}, {"element": "Se", "count": 4, "mean_charge": -0.41, "in_the_perfect_crystal": -0.35}]}, "0": {"guest": 1.17, "nearest_neighbours": [{"element": "As", "count": 2, "mean_charge": 0.16, "in_the_perfect_crystal": 0.54}, {"element": "Se", "count": 4, "mean_charge": -0.43, "in_the_perfect_crystal": -0.35}]}, "−2": {"guest": 1.21, "nearest_neighbours": [{"element": "As", "count": 3, "mean_charge": 0.15, "in_the_perfect_crystal": 0.54}, {"element": "Se", "count": 4, "mean_charge": -0.51, "in_the_perfect_crystal": -0.37}]}}}, "second_code": {"method": "Our DFT code repeated the stable states in r²SCAN+rVV10 as single points on VASP's structures and spins, with its own PAW files and its own energies of the elements. It then searched each for a lower electronic state, with the spin free and the atoms held. The structures, the band edges, any change in a larger supercell and any hydrogen-like estimate are taken from the first calculation, so those aren't checked.", "levels_above_valence_band": {"(+3/+2)": {"VASP_eV": 0.17, "dft_eV": 0.21, "difference_as_percent_of_the_gap": 2.1}, "(+2/+1)": {"VASP_eV": 0.49, "dft_eV": 0.49, "difference_as_percent_of_the_gap": 0.0}, "(+1/0)": {"VASP_eV": 0.89, "dft_eV": 0.91, "difference_as_percent_of_the_gap": 0.8}, "(0/−2)": {"VASP_eV": 1.51, "dft_eV": 1.52, "difference_as_percent_of_the_gap": 0.4}}, "formation_energy_from_the_elements_in_mid_gap": {"VASP_eV": 1.76, "dft_eV": 1.77, "difference_as_percent": 0.5}, "search_by_charge": {"+3": "It found no state more than 0.05 eV lower.", "+2": "It found no state more than 0.05 eV lower.", "+1": "It found no state more than 0.05 eV lower.", "0": "It found no state more than 0.05 eV lower.", "−2": "It found no state more than 0.05 eV lower."}}, "g0w0": {"method": "Our DFT code ran G₀W₀ from r²SCAN, without spin–orbit coupling, on the host's own cell, with a k-mesh of 4×2×2, and on the defect's closed shells, with the supercell's 60 sites and one k-point. A closed shell's quasiparticle gives the level with the atoms held, and our own code corrects that for the cell's size, taking its charge as a point. VASP's energy of the relaxation that follows is added where an electron leaves, and subtracted where one arrives. A level that takes several electrons at once is the mean of its steps. These levels weren't converged in the cell's size or checked against measurements, and a d or f level can depend strongly on the functional from which G₀W₀ starts.", "host's_gap_eV": 2.13, "levels": {"(+2/+1)": {"r²SCAN+rVV10's_level_as_percent_of_HSE06's_gap": 25, "G₀W₀'s_level_above_its_valence_band_eV": 0.54, "as_percent_of_its_gap": 25, "steps": [{"from_charge": 2, "to_charge": 1, "G₀W₀'s_level_with_the_atoms_held_eV": 0.75, "r²SCAN+rVV10's_relaxation_energy_eV": 0.26, "doubt": "Relaxed from its copy nearest the initial structure, the final state lies 0.10 eV higher in this supercell, so the relaxation energy is unsure by at least that difference.", "change_in_a_larger_supercell_eV": 0.05}]}, "(+1/0)": {"r²SCAN+rVV10's_level_as_percent_of_HSE06's_gap": 45, "G₀W₀'s_level_above_its_valence_band_eV": 1.01, "as_percent_of_its_gap": 47, "steps": [{"from_charge": 0, "to_charge": 1, "G₀W₀'s_level_with_the_atoms_held_eV": 0.85, "r²SCAN+rVV10's_relaxation_energy_eV": 0.14, "change_in_a_larger_supercell_eV": 0.02}]}, "(0/−2)": {"r²SCAN+rVV10's_level_as_percent_of_HSE06's_gap": 76, "G₀W₀'s_level_above_its_valence_band_eV": 1.66, "as_percent_of_its_gap": 78, "steps": [{"from_charge": 0, "to_charge": -1, "G₀W₀'s_level_with_the_atoms_held_eV": 2.02, "r²SCAN+rVV10's_relaxation_energy_eV": 0.18, "change_in_a_larger_supercell_eV": -0.04}, {"from_charge": -2, "to_charge": -1, "G₀W₀'s_level_with_the_atoms_held_eV": 1.26, "r²SCAN+rVV10's_relaxation_energy_eV": 0.41, "doubt": "Relaxed from its copy nearest the initial structure, the final state lies 0.12 eV higher in this supercell, so the relaxation energy is unsure by at least that difference.", "change_in_a_larger_supercell_eV": -0.15}]}}}}, "HSE06": {"method": {"name": "HSE06 supercell at one k-point, with the atoms relaxed from where r²SCAN+rVV10 left them after a search in PBEsol, and also from where the other hybrid did, and corrected for its size, with r²SCAN+rVV10's changes of energy in a larger supercell of 120 atoms at four k-points", "program": "Our DFT code, after the semilocal runs in VASP 6.6.1, with our own scripts for the search, the relaxations and the size correction", "known_error": "As it's run here, against 9 measured levels of interstitials (all in Si or Ge), this method was 0.13 eV off on average, or 12% of the gap (28% at worst), where guessing mid-gap is 26% off. Any that it didn't find in the gap (2) count as at its edge. That missed our pass mark, since it lacked over a fifth of the levels. It gave no value for 1 more. As it's run here, against 33 measured levels of 4d and 5d metals on a site (21 in Si or Ge), this method was 0.12 eV off on average, or 10% of the gap (32% at worst), and mostly too high, where guessing mid-gap is 26% off. Any that it didn't find in the gap (6) count as at its edge. That passed our mark. The tests of the method as it's run here weren't blind: the calculation, and our rules for which values count, were refined after results on those cases had been seen, though nothing was fitted to them."}, "values": {"host_band_gap_eV": 2.04, "stable_charges": [3, 1, 0, -2], "further_charges_may_be_stable": true, "transition_levels": [{"charges": "+3/+1", "above_valence_band_eV": 0.48, "below_conduction_band_eV": 1.56}, {"charges": "+1/0", "above_valence_band_eV": 0.96, "below_conduction_band_eV": 1.08}, {"charges": "0/-2", "above_valence_band_eV": 1.55, "below_conduction_band_eV": 0.48}], "capture_of_a_carrier": {"check_of_the_relaxation_energy": {"method": "r²SCAN+rVV10 in VASP, on its own structures, corrected for each cell's size", "in_the_first_supercell_at_one_k_point_eV": 0.14, "in_120_atoms_with_four_k_points_eV": 0.15}, "charge_before": 1, "captures": "electron", "zero_phonon_line_eV": 1.08, "relaxation_energy_eV": 0.15, "mean_phonon_energy_meV": 19, "huang_rhys_factor": 8.2, "classical_barrier_to_nonradiative_capture_eV": 1.39, "emission_peak_if_radiative_eV": 0.93, "emission_width_at_300_K_eV": 0.22}}}, "DD-RSH-CAM": {"method": {"name": "DD-RSH-CAM supercell at one k-point, with the atoms relaxed from where r²SCAN+rVV10 left them after a search in PBEsol, and corrected for its size, with r²SCAN+rVV10's changes of energy in a larger supercell of 120 atoms at four k-points", "program": "Our DFT code, after the semilocal runs in VASP 6.6.1, with our own scripts for the search, the relaxations and the size correction", "known_error": "As it's run here, against 9 measured levels of interstitials (all in Si or Ge), this method was 0.23 eV off on average, or 20% of the gap (54% at worst), and mostly too high, where guessing mid-gap is 26% off. Any that it didn't find in the gap (2) count as at its edge. That missed our pass mark, since it lacked over a fifth of the levels. It gave no value for 1 more. As it's run here, against 31 measured levels of 4d and 5d metals on a site (21 in Si or Ge), this method was 0.17 eV off on average, or 13% of the gap (32% at worst), and mostly too high, where guessing mid-gap is 25% off. Any that it didn't find in the gap (6) count as at its edge. That passed our mark. It gave no value for 2 more. The tests of the method as it's run here weren't blind: the calculation, and our rules for which values count, were refined after results on those cases had been seen, though nothing was fitted to them."}, "values": {"host_band_gap_eV": 2.16, "stable_charges": [3, 2, 1, 0, -2], "further_charges_may_be_stable": true, "transition_levels": [{"charges": "+3/+2", "above_valence_band_eV": 0.63, "below_conduction_band_eV": 1.52}, {"charges": "+2/+1", "above_valence_band_eV": 0.7, "below_conduction_band_eV": 1.46}, {"charges": "+1/0", "above_valence_band_eV": 1.03, "below_conduction_band_eV": 1.13}, {"charges": "0/-2", "above_valence_band_eV": 1.64, "below_conduction_band_eV": 0.51}], "capture_of_a_carrier": {"check_of_the_relaxation_energy": {"method": "r²SCAN+rVV10 in VASP, on its own structures, corrected for each cell's size", "in_the_first_supercell_at_one_k_point_eV": 0.14, "in_120_atoms_with_four_k_points_eV": 0.15}, "charge_before": 1, "captures": "electron", "zero_phonon_line_eV": 1.13, "relaxation_energy_eV": 0.16, "mean_phonon_energy_meV": 19, "huang_rhys_factor": 8.3, "classical_barrier_to_nonradiative_capture_eV": 1.52, "emission_peak_if_radiative_eV": 0.97, "emission_width_at_300_K_eV": 0.22}}}}, "agreement": "The functionals r²SCAN+rVV10, HSE06 and DD-RSH-CAM agree that this defect can turn positive (a donor level) or negative (an acceptor level), but not on its charges: in r²SCAN+rVV10 and DD-RSH-CAM it is stable at a charge of +3, +2, +1, 0 and −2; in HSE06 at +3, +1, 0 and −2. A level counts here however deep it is, and needn't dope the crystal. Further charges may be stable in HSE06 and DD-RSH-CAM. Of the levels that can be compared, (+3/+2) differs most: r²SCAN+rVV10 and DD-RSH-CAM put it 8% and 29% of the way up their gaps, and differ by 21% of the gap. These results aren't independent: the hybrids start from r²SCAN+rVV10's structures and spins, or from each other's, and try no other charge, and r²SCAN+rVV10 takes HSE06's band edges. At a charge of +2 their spins differ, with a net moment of 0 μB in r²SCAN+rVV10, 0 μB in HSE06 and 2 μB in DD-RSH-CAM.", "formation_energy_from_the_elements_in_mid_gap": {"about": "The guest comes from its element at 0 K, and any atom that it replaces returns to its own, so no compound limits their chemical potentials. The Fermi level is in the middle of HSE06's gap, and each method has its own lowest charge there. The elements have r²SCAN's structures and magnetic orders in each method, but for weak moments and moves worth under 0.05 eV, and any change that r²SCAN found in a larger supercell is added in each. Unless it's noted otherwise, the r²SCAN and rev-vdW-DF2 values are VASP's, shifted by our DFT code's difference from it on single points in r²SCAN. The HSE06 value comes from the same code and supercells as its levels, with no dispersion forces. The rev-vdW-DF2 value comes from single points in VASP on r²SCAN's structures and spins, at each charge within 0.5 eV of the lowest in r²SCAN. HSE06's and rev-vdW-DF2's formation energies haven't been checked against measurements. HSE06's value rests on elemental W, and a hybrid is poorly suited to a metal with partly filled d bands.", "r²SCAN+rVV10": {"program": "VASP, shifted towards our DFT code", "charge": 0, "energy_eV": 1.77}, "HSE06": {"program": "our DFT code", "charge": 0, "energy_eV": 1.98, "by_charge_with_fermi_level_at_valence_band_top_eV": {"+3": 0.06, "+1": 1.02, "0": 1.98, "−2": 5.08}}, "rev-vdW-DF2": {"program": "VASP, shifted towards our DFT code", "charge": 0, "energy_eV": 1.61}, "agreement": {"on_the_sign": "they agree", "spread_eV": 0.37, "spread_as_percent_of_the_mean_size": 21}}, "explaining_quantities": {"about": "These are for the first supercell, and the charges that came out stable, except those whose energy is only an estimate. Each functional relaxes from the last one's structure, and stops once it's predicted to gain under 8 meV more (16 in r²SCAN, after its first step), so distances may be a few hundredths of an Å off its own minimum, or still the last one's. One k-point can split bonds that should be equal, by as much as 6% for a soft centre in a narrow gap, and so a splitting of that size doesn't show a real distortion. A guest's move off its site may be false too. Orbitals are Kohn–Sham ones at the supercell's one k-point, which misses the band edges, and count from that functional's own valence-band top with no correction for the cell's charge, so they aren't transition levels. The nearest atoms needn't all be bonded.", "host_band_edges_on_r²SCAN+rVV10's_structure_with_the_mean_potentials_aligned": {"r²SCAN+rVV10": {"valence_band_top_eV": 0.0, "conduction_band_bottom_eV": 1.48}, "HSE06": {"valence_band_top_eV": -0.25, "conduction_band_bottom_eV": 1.75}}, "host_static_permittivity_in_r²SCAN_principal_values": [7.4, 12.0, 14.9], "r²SCAN+rVV10": {"moments_and_shares": "within VASP's atomic spheres", "by_charge": {"+3": {"nearest_atoms_Å": {"Se": [2.57, 2.57, 2.62, 2.62, 2.64, 2.64]}, "largest_move_of_a_host_atom_Å": 0.32, "the_cell's_moment_μB": 3, "moment_on_the_guest_μB": 2.19, "highest_filled_orbital": {"eV": 0.04, "percent_on_the_guest": 46}, "lowest_empty_orbital": {"eV": 1.06, "percent_on_the_guest": 39}}, "+2": {"nearest_atoms_Å": {"Se": [2.32, 2.4, 2.49, 2.68], "As": [2.59, 2.61]}, "largest_move_of_a_host_atom_Å": 0.92, "the_cell's_moment_μB": 0, "highest_filled_orbital": {"eV": -0.1, "percent_on_the_guest": 7}, "lowest_empty_orbital": {"eV": 0.75, "percent_on_the_guest": 28}}, "+1": {"nearest_atoms_Å": {"Se": [2.32, 2.46, 2.47, 2.68], "As": [2.55, 2.56]}, "largest_move_of_a_host_atom_Å": 1.0, "the_cell's_moment_μB": 1, "moment_on_the_guest_μB": 0.43, "highest_filled_orbital": {"eV": 0.4, "percent_on_the_guest": 36}, "lowest_empty_orbital": {"eV": 0.84, "percent_on_the_guest": 36}}, "0": {"nearest_atoms_Å": {"Se": [2.31, 2.47, 2.49, 2.69], "As": [2.48, 2.56]}, "largest_move_of_a_host_atom_Å": 0.96, "the_cell's_moment_μB": 0, "highest_filled_orbital": {"eV": 0.67, "percent_on_the_guest": 33}, "lowest_empty_orbital": {"eV": 1.46, "percent_on_the_guest": 44}}, "-2": {"nearest_atoms_Å": {"Se": [2.25, 2.52, 2.58, 2.72], "As": [2.55, 2.61, 2.63]}, "largest_move_of_a_host_atom_Å": 1.17, "the_cell's_moment_μB": 0, "highest_filled_orbital": {"eV": 0.59, "percent_on_the_guest": 12}, "lowest_empty_orbital": {"eV": 1.57, "percent_on_the_guest": 9}}}}, "HSE06": {"moments_and_shares": "Hirshfeld's and Voronoi's, in our DFT code", "by_charge": {"+3": {"nearest_atoms_Å": {"Se": [2.57, 2.57, 2.61, 2.61, 2.65, 2.65]}, "largest_move_of_a_host_atom_Å": 0.31, "the_cell's_moment_μB": 3, "moment_on_the_guest_μB": 2.19, "highest_filled_orbital": {"eV": -0.03, "percent_on_the_guest": 26}, "lowest_empty_orbital": {"eV": 1.59, "percent_on_the_guest": 25}}, "+1": {"nearest_atoms_Å": {"Se": [2.33, 2.45, 2.47, 2.66], "As": [2.54, 2.55]}, "largest_move_of_a_host_atom_Å": 0.99, "the_cell's_moment_μB": 1, "moment_on_the_guest_μB": 0.48, "highest_filled_orbital": {"eV": 0.42, "percent_on_the_guest": 24}, "lowest_empty_orbital": {"eV": 1.36, "percent_on_the_guest": 23}}, "0": {"nearest_atoms_Å": {"Se": [2.32, 2.47, 2.48, 2.67], "As": [2.46, 2.55]}, "largest_move_of_a_host_atom_Å": 0.95, "the_cell's_moment_μB": 0, "highest_filled_orbital": {"eV": 0.78, "percent_on_the_guest": 22}, "lowest_empty_orbital": {"eV": 2.01, "percent_on_the_guest": 29}}, "-2": {"nearest_atoms_Å": {"Se": [2.25, 2.52, 2.56, 2.7], "As": [2.56, 2.62, 2.63]}, "largest_move_of_a_host_atom_Å": 1.21, "the_cell's_moment_μB": 0, "highest_filled_orbital": {"eV": 0.7, "percent_on_the_guest": 7}, "lowest_empty_orbital": {"eV": 2.13, "percent_on_the_guest": 7}}}}, "DD-RSH-CAM": {"moments_and_shares": "Hirshfeld's and Voronoi's, in our DFT code", "by_charge": {"+3": {"nearest_atoms_Å": {"Se": [2.58, 2.58, 2.62, 2.62, 2.65, 2.66]}, "largest_move_of_a_host_atom_Å": 0.31, "the_cell's_moment_μB": 3, "moment_on_the_guest_μB": 2.26, "highest_filled_orbital": {"eV": -0.12, "percent_on_the_guest": 20}, "lowest_empty_orbital": {"eV": 1.76, "percent_on_the_guest": 23}}, "+2": {"nearest_atoms_Å": {"Se": [2.55, 2.55, 2.57, 2.58, 2.64, 2.65]}, "largest_move_of_a_host_atom_Å": 0.34, "the_cell's_moment_μB": 2, "moment_on_the_guest_μB": 1.66, "highest_filled_orbital": {"eV": 0.97, "percent_on_the_guest": 34}, "lowest_empty_orbital": {"eV": 1.95, "percent_on_the_guest": 21}}, "+1": {"nearest_atoms_Å": {"Se": [2.33, 2.45, 2.47, 2.66], "As": [2.55, 2.55]}, "largest_move_of_a_host_atom_Å": 0.99, "the_cell's_moment_μB": 1, "moment_on_the_guest_μB": 0.53, "highest_filled_orbital": {"eV": 0.38, "percent_on_the_guest": 23}, "lowest_empty_orbital": {"eV": 1.52, "percent_on_the_guest": 22}}, "0": {"nearest_atoms_Å": {"Se": [2.32, 2.47, 2.48, 2.67], "As": [2.47, 2.55]}, "largest_move_of_a_host_atom_Å": 0.96, "the_cell's_moment_μB": 0, "highest_filled_orbital": {"eV": 0.76, "percent_on_the_guest": 22}, "lowest_empty_orbital": {"eV": 2.13, "percent_on_the_guest": 29}}, "-2": {"nearest_atoms_Å": {"Se": [2.25, 2.52, 2.56, 2.7], "As": [2.56, 2.61, 2.63]}, "largest_move_of_a_host_atom_Å": 1.21, "the_cell's_moment_μB": 0, "highest_filled_orbital": {"eV": 0.69, "percent_on_the_guest": 7}, "lowest_empty_orbital": {"eV": 2.25, "percent_on_the_guest": 7}}}}}, "structure": {"host": {"relaxed_in": "r²SCAN+rVV10", "relaxed_by": "our DFT code", "cell": {"a": 4.322, "b": 9.996, "c": 12.807, "beta": 109.2}, "sites": [["As", "4e", 0.108, 0.1757, 0.4892], ["As", "4e", 0.3747, 0.1973, 0.7645], ["Se", "4e", 0.1281, 0.6193, 0.5974], ["Se", "4e", 0.3178, 0.0911, 0.3468], ["Se", "4e", 0.4401, 0.702, 0.3782]], "starting_structure": "a measured one from the Crystallography Open Database"}, "defect_in_r²SCAN+rVV10": {"supercell_vectors_Å": [[0.0, 9.996, 0.0], [0.104, 0.0, 12.094], [12.967, 0.0, 0.006]], "the_16_nearest_atoms_from_the_guest_by_charge_Å": {"+3": [["Se", -0.08, 2.11, 1.47], ["Se", 0.08, -2.12, -1.46], ["Se", 1.92, 1.17, -1.35], ["Se", -1.92, -1.17, 1.35], ["Se", -2.15, 1.16, -0.98], ["Se", 2.15, -1.17, 0.99], ["As", 0.34, 2.11, -3.01], ["As", -0.34, -2.12, 3.02], ["As", -1.59, 3.37, -0.15], ["As", 1.6, -3.38, 0.16], ["As", 2.67, 3.22, -0.13], ["As", -2.69, -3.21, 0.14], ["Se", -0.15, 4.2, -1.91], ["Se", 0.16, -4.21, 1.92], ["As", 1.8, -2.95, -3.26], ["As", -1.81, 2.94, 3.27]], "+2": [["Se", 1.89, -1.27, -0.44], ["Se", -0.02, 2.17, -1.04], ["Se", -0.63, 0.0, 2.41], ["As", -1.29, -0.6, -2.17], ["As", 1.56, 1.99, 0.66], ["Se", -2.53, -0.88, -0.13], ["As", -3.41, 1.38, 0.71], ["As", -0.04, -3.84, 0.91], ["As", 3.37, -0.01, -2.28], ["As", 0.96, 1.29, 3.85], ["Se", 3.63, 1.96, -0.87], ["Se", 1.82, 1.06, -3.74], ["Se", 1.54, -3.12, 2.59], ["Se", -2.34, 1.14, -3.52], ["As", -0.06, -3.64, -2.49], ["Se", -0.7, 4.03, 1.87]], "+1": [["Se", 1.76, -1.43, 0.5], ["Se", 0.04, 2.24, 1.04], ["Se", -0.57, -0.42, -2.36], ["As", 1.62, 1.85, -0.66], ["As", -1.07, -0.72, 2.21], ["Se", -2.43, -1.09, 0.26], ["As", -3.35, 1.04, -0.74], ["As", 3.38, -0.36, 2.16], ["As", 1.01, 0.72, -3.89], ["Se", 3.69, 1.7, 0.93], ["Se", 1.69, -3.2, -2.16], ["Se", 1.89, 0.67, 3.74], ["Se", -0.75, -4.21, 0.68], ["Se", -2.29, 0.77, 3.68], ["Se", -0.4, 3.73, -2.59], ["Se", 4.01, -0.26, -2.32]], "0": [["Se", 1.66, -1.49, 0.6], ["Se", -0.58, -0.49, -2.34], ["As", 1.59, 1.78, -0.67], ["Se", 0.04, 2.25, 1.06], ["As", -1.0, -0.73, 2.24], ["Se", -2.41, -1.15, 0.33], ["As", -3.32, 0.96, -0.69], ["As", 1.01, 0.63, -3.84], ["As", 3.43, -0.37, 2.16], ["Se", 3.72, 1.67, 0.98], ["Se", 1.72, -3.24, -2.11], ["Se", 1.9, 0.64, 3.75], ["Se", -0.75, -4.23, 0.72], ["Se", -2.28, 0.73, 3.71], ["Se", -0.36, 3.71, -2.54], ["Se", 4.03, -0.31, -2.27]], "-2": [["Se", 0.38, 2.14, -0.59], ["Se", 0.01, -1.19, 2.22], ["As", -0.23, -0.8, -2.41], ["Se", -1.65, -1.81, -0.81], ["As", -2.17, 1.15, 0.89], ["As", 1.98, -0.03, 1.73], ["Se", 2.08, -1.63, -0.63], ["Se", -3.74, 1.43, -0.92], ["Se", -1.57, 0.81, -3.75], ["Se", -3.58, -0.34, 2.28], ["Se", 0.36, 3.62, 2.28], ["As", 3.87, -0.58, -1.92], ["As", 0.91, -4.24, 1.19], ["Se", 2.74, 0.73, -3.64], ["Se", 4.41, 1.36, -0.64], ["As", -2.28, 0.77, 4.0]]}}}, "notes": {"on all the methods": ["Charges from +6 to −4 were calculated, in a supercell of 60 atoms whose images lie 10.0 Å apart. There, at one mean-value k-point, away from Γ, VASP relaxed 272 defect structures with PBEsol, and then, with r²SCAN+rVV10, the best at each charge that the defect held. A relaxation stops, often at its first step in the second functional, once it is predicted to gain under 4 meV more in the first or 8 meV in the second (16 after its first step), and that gain is counted. One that runs out of steps may have up to 50 meV left. The size correction (after Kumagai and Oba) uses a static permittivity of 7.4 to 14.9 by axis. Of the structures in PBEsol, 96 began from random places, at charges of +4, +3, +2, +1, 0, −1, −2 and −3, and 26 of these came to no usable end. Where PBEsol left other forms near the best there, the lowest few were relaxed in r²SCAN+rVV10 too. Last, 20 in PBEsol began from the best structure of a nearby charge. That stage, with its finds carried to nearby charges, lowered the first supercell's own state by 0.09 eV at +1, 0.42 eV at 0 and 0.26 eV at −1.", "Only its likeliest places and some random ones were calculated, so a lower one may have been missed.", "A guest that takes a host atom's site, and leaves that atom between the others, can count as this defect too, but the search often misses such forms. The values aren't compared with those of the two as separate defects, which may cost less.", "Only the nearest neighbours are listed, so longer bonds may be left out.", "Every value leaves out spin–orbit coupling, which in r²SCAN+rVV10 hardly changes the host's gap. It is strong in the 5d shell of W, so any level or spin that involves that shell is less sure.", "The host was relaxed with its symmetry kept. On a coarser k-mesh that both codes took, VASP's gap with the supercell's PAW files differs from our DFT code's in HSE06 by −0.006 eV (−0.3%), and in DD-RSH-CAM by +0.011 eV (+0.5%).", "DD-RSH-CAM's share of exact exchange comes from the electronic permittivity in r²SCAN, and wasn't made self-consistent. Fitted to the screening in the random-phase approximation on r²SCAN's bands, its inverse range is 1.20 Å⁻¹.", "The search can still miss a lower structure. In 91 settled defects of a random sample, twelve further random starting structures at each charge that they held lowered the least energy at some Fermi level by over 0.1 eV in 11, in r²SCAN's first supercell. The median of those falls was 0.4 eV (17% of the gap), and the largest 1.9 eV. Counting unstable charges too, 27 of 424 states fell by over 0.1 eV. This record's values include no such further random structures.", "At a charge of +1, 0 and −1, the stage with random starts replaced the search's earlier state, for a gain of under 0.5 eV. That earlier state didn't go on to any larger supercell or hybrid, where it could be the lower. ", "To scale any error here, 0.1 eV is 5% of this crystal's gap in HSE06. The tests and other runs of ours that the methods' notes cite mostly used earlier builds of the programs."], "on r²SCAN+rVV10": ["Aligned by the mean electrostatic potential, HSE06's valence-band top lies 0.25 eV below r²SCAN+rVV10's, and its conduction-band bottom 0.26 eV above r²SCAN+rVV10's, whose gap is 1.48 eV with the supercell's settings. Unless it is said below, a deep level stays put while those edges move, so its depth changes by that edge's shift.", "With r²SCAN+rVV10, VASP also relaxed the states that are stable or nearly so in a larger supercell, of 120 atoms whose images lie 15.7 Å apart, and corrected them likewise. That changed their energies by +0.11 eV at +4, +0.12 eV at +3, −0.08 eV at +2, −0.03 eV at +1, −0.02 eV at 0, −0.05 eV at −1 and −0.20 eV at −2. In that cell they and the perfect crystal were last relaxed with four k-points in place of one, which by itself changed their energies by up to 0.03 eV. The results include those changes, while the structures and the relaxation that follows a capture are the first cell's. Any other charge takes the change of the nearest one that was repeated. Counting from the valence-band top, the first cell alone gave (+3/+2) at 0.37 eV; (+2/+1) at 0.44 eV; (+1/0) at 0.88 eV; (0/−2) at 1.60 eV. A still larger cell might move (+3/+2) by up to as much again, either way.", "The level (0/−2) takes more than one electron at once (negative U), and there the charge −1 lies 0.13 eV higher.", "At a charge of +3, with three unpaired electrons and 79% of the atoms' spin on one W, it has 6 Se at 2.57 to 2.64 Å. At a charge of +2, it has 4 Se at 2.32 to 2.68 Å and 2 As at 2.60 Å, and one As atom has moved 0.9 Å away from it. At a charge of +1, with one unpaired electron and 55% of the atoms' spin on one W, it has 4 Se at 2.32 to 2.68 Å and 2 As at 2.55 Å, and one As atom has moved 1.0 Å away from it. At a charge of 0, it has 4 Se at 2.31 to 2.69 Å and 2 As at 2.48 to 2.56 Å, and one As atom has moved 1.0 Å away from it. At a charge of −2, it has 4 Se at 2.25 to 2.72 Å and 3 As at 2.55 to 2.63 Å, and one As atom has moved 1.2 Å off its site.", "At a charge of −4 it or the atoms near it can rearrange, but the best such structure that was found misses being stable by 0.60 eV where it comes nearest: it has 3 Se at 2.32 to 2.62 Å and 4 As at 2.57 to 2.64 Å, and one Se atom has moved 1.3 Å away from it.", "From its element at 0 K, whatever else that would form, it costs 1.38 eV less.", "At a charge of +1 the defect can capture an electron from the conduction-band bottom, which frees 1.10 eV. The atoms then move, by 2.5 amu^½ Å in mass-weighted distance, and give 0.14 eV to phonons, so the emission peaks at 0.96 eV. Of that relaxation, 0.03 eV is the correction for the cell's size, mostly for the ions' polarisation beyond it. The motion and its forces are only those within the cell. By the forces that set off that motion, the phonons' mean energy is 19 meV, and so the Huang–Rhys factor is 7.4. That makes the band 0.12 eV wide at half its height in the cold, and 0.21 eV at 300 K. The two states' parabolas cross 1.7 eV up, which is the classical barrier to capture without light. Any error in HSE06's gap passes into these energies. Stiff modes rule the phonons' mean energy, so the Huang–Rhys factor is a lower bound. This isn't the light of a transition within W's own d or f shells, which wasn't calculated. In our tests of an earlier version of this method in GaN, emission peaks were 0.15 to 0.9 eV too low, or 4 to 26% of its gap.", "At a charge of +6, +4, +2, 0, −2 and −4 at least one starting structure didn't settle, or moved atoms too far out for this cell, and is left out. Where W has a partly filled d or f shell, its levels are less sure, since r²SCAN misplaces such a shell. That near the valence-band top, and at so high a charge, (+3/+2) may not lie in the gap at all, given the error of the correction for the cell's size.", "With the Fermi level at the valence-band top, the formation energy is 2.64 eV at a charge of +6. By these runs that charge is never stable, and in a larger cell the defect may not keep it.", "At a charge of +5 and +4, where it isn't stable, the last carriers may be the band's own, which only so small a cell holds near the defect. The size correction reaches 3.3 eV in the first supercell, so the energy at a charge of +5 and +4 is less sure. The level (+3/+2) lies inside r²SCAN's own valence band, and would leave the gap if it moved with that edge to HSE06's.", "The chemical potentials rest on energies at 0 K in r²SCAN+rVV10, by our DFT code, of the elements, the host and any competing phases, each relaxed within its symmetry and searched for lower magnetic states in small cells. Those phases were picked from lists of known and predicted crystals by earlier calculations and learned potentials' estimates, so one may have been missed. Unmeasured cells that seem to be only the host with a little of the guest weren't counted."], "on HSE06": ["Our DFT code then relaxed the perfect cell and 17 of the defect's structures in HSE06, on the same lattice but without dispersion forces. The perfect cell's atoms moved by up to 0.03 Å, which gained 0.11 eV, and the defect's structures were given the same moves beforehand. The valence-band top and the gap of 2.04 eV are HSE06's by our DFT code for the crystal's own cell, whose atoms were relaxed likewise, but on a k-mesh and with its symmetry kept. That widened the gap by 0.04 eV.", "At each structure's end our DFT code searched for a lower electronic state, with the net spin free. The atoms were held in that search, so it can miss a state that is lower only once they have moved. For the states that count it found none more than 0.03 eV lower.", "At a charge of +2 the defect was also relaxed from the structure and spin that it has in DD-RSH-CAM, which gave no clearly lower state that it holds tightly.", "With r²SCAN+rVV10, VASP also relaxed the states that are stable or nearly so in a larger supercell, of 120 atoms whose images lie 15.7 Å apart, and corrected them likewise. That changed their energies by +0.11 eV at +4, +0.12 eV at +3, −0.08 eV at +2, −0.03 eV at +1, −0.02 eV at 0, −0.05 eV at −1 and −0.20 eV at −2. In that cell they and the perfect crystal were last relaxed with four k-points in place of one, which by itself changed their energies by up to 0.03 eV. HSE06 wasn't run in that cell, and its energies at those charges are given the same changes. A still larger cell might move a level by up to as much again, either way. Any other charge takes the change of the nearest one that was repeated.", "As the Fermi level rises through the gap, the defect's charge goes from +3 to +1, then 0, then −2. (+3/+1) lies 0.48 eV above the valence-band top and 1.56 eV below the conduction-band bottom. It takes more than one electron at once, but there the charge +2 lies 0.01 eV higher, so near that a negative U isn't shown. (+1/0) lies 0.96 eV above the valence-band top and 1.08 eV below the conduction-band bottom. (0/−2) lies 1.55 eV above the valence-band top and 0.48 eV below the conduction-band bottom. It takes more than one electron at once (negative U), and there the charge −1 lies 0.15 eV higher.", "Counting from the valence-band top, the study from r²SCAN+rVV10's energies, in HSE06's gap of 2.00 eV on r²SCAN's structure, has (+3/+2) at 0.17 eV; (+2/+1) at 0.49 eV; (+1/0) at 0.89 eV; (0/−2) at 1.51 eV.", "At a charge of +3, with three unpaired electrons and 73% of the atoms' spin on one W, it has 6 Se at 2.57 to 2.65 Å. At a charge of +1, with one unpaired electron and 47% of the atoms' spin on one W, it has 4 Se at 2.33 to 2.66 Å and 2 As at 2.55 Å, and one As atom has moved 1.0 Å away from it. At a charge of 0, it has 4 Se at 2.32 to 2.67 Å and 2 As at 2.46 to 2.55 Å, and one As atom has moved 1.0 Å away from it. At a charge of −2, it has 4 Se at 2.25 to 2.70 Å and 3 As at 2.56 to 2.63 Å, and one As atom has moved 1.2 Å off its site.", "At a charge of +2 it can rearrange, but the best such structure that was found misses being stable by 0.01 eV where it comes nearest: it has 4 Se at 2.32 to 2.65 Å and 2 As at 2.60 Å, and one As atom has moved 0.9 Å away from it.", "The defect's own relaxation in HSE06 gained 0.07 eV at +6, 0.05 eV at +5, 0.03 eV at +4, 0.03 eV at +3, 0.03 eV at +2, 0.02 eV at +1, 0.03 eV at 0, 0.04 eV at −1, 0.03 eV at −2, 0.05 eV at −3 and 0.06 eV at −4.", "At a charge of +1 the defect can capture an electron from the conduction-band bottom, which frees 1.08 eV. The atoms then move, by 2.7 amu^½ Å in mass-weighted distance, and give 0.15 eV to phonons, so the emission peaks at 0.93 eV. Of that relaxation, 0.03 eV is the correction for the cell's size, mostly for the ions' polarisation beyond it. The motion and its forces are only those within the cell. By the forces that set off that motion, the phonons' mean energy is 19 meV, and so the Huang–Rhys factor is 8.2. That makes the band 0.13 eV wide at half its height in the cold, and 0.22 eV at 300 K. The two states' parabolas cross 1.4 eV up, which is the classical barrier to capture without light. Any error in HSE06's gap passes into these energies. Stiff modes rule the phonons' mean energy, so the Huang–Rhys factor is a lower bound. This isn't the light of a transition within W's own d or f shells, which wasn't calculated. This hybrid's light, as it's calculated here, wasn't checked against measurement.", "At a charge of +6, +4, +2, 0, −2 and −4 at least one starting structure didn't settle, or moved atoms too far out for this cell, and is left out. Where W has a partly filled d or f shell, its levels are less sure, since its starting structures and spins come from semilocal functionals, and a hybrid too can misplace such a shell."], "on DD-RSH-CAM": ["Our DFT code then relaxed the perfect cell and 16 of the defect's structures in DD-RSH-CAM, on the same lattice but without dispersion forces. The perfect cell's atoms moved by up to 0.03 Å, which gained 0.12 eV, and the defect's structures were given the same moves beforehand. The valence-band top and the gap of 2.16 eV are DD-RSH-CAM's by our DFT code for the crystal's own cell, whose atoms were relaxed likewise, but on a k-mesh and with its symmetry kept. That widened the gap by 0.04 eV. DD-RSH-CAM's share of exact exchange falls from 100% at short range to 11% at long range, which is the inverse of the crystal's electronic permittivity, and is half way between at 0.4 Å.", "At each structure's end our DFT code searched for a lower electronic state, with the net spin free. The atoms were held in that search, so it can miss a state that is lower only once they have moved. At a charge of −3 the state that counts is that search's, with one unpaired electron, and lies 0.26 eV below the state with three unpaired electrons from which the search began, which is part of its gain on relaxing.", "With r²SCAN+rVV10, VASP also relaxed the states that are stable or nearly so in a larger supercell, of 120 atoms whose images lie 15.7 Å apart, and corrected them likewise. That changed their energies by +0.11 eV at +4, +0.12 eV at +3, −0.08 eV at +2, −0.03 eV at +1, −0.02 eV at 0, −0.05 eV at −1 and −0.20 eV at −2. In that cell they and the perfect crystal were last relaxed with four k-points in place of one, which by itself changed their energies by up to 0.03 eV. DD-RSH-CAM wasn't run in that cell, and its energies at those charges are given the same changes. A still larger cell might move a level by up to as much again, either way. Any other charge takes the change of the nearest one that was repeated.", "As the Fermi level rises through the gap, the defect's charge goes from +3 to +2, then +1, then 0, then −2. (+3/+2) lies 0.63 eV above the valence-band top and 1.52 eV below the conduction-band bottom. (+2/+1) lies 0.70 eV above the valence-band top and 1.46 eV below the conduction-band bottom. (+1/0) lies 1.03 eV above the valence-band top and 1.13 eV below the conduction-band bottom. (0/−2) lies 1.64 eV above the valence-band top and 0.51 eV below the conduction-band bottom. It takes more than one electron at once, but there the charge −1 lies 0.06 eV higher, so near that a negative U isn't shown.", "Counting from the valence-band top, the study from r²SCAN+rVV10's energies, in HSE06's gap of 2.0 eV, has (+3/+2) at 0.17 eV; (+2/+1) at 0.49 eV; (+1/0) at 0.89 eV; (0/−2) at 1.51 eV. That puts (+3/+2) 1.83 eV, (+2/+1) 1.51 eV, (+1/0) 1.10 eV and (0/−2) 0.49 eV below HSE06's conduction-band bottom.", "At a charge of +3, with three unpaired electrons and 75% of the atoms' spin on one W, it has 6 Se at 2.58 to 2.66 Å. At a charge of +2, with two unpaired electrons and 75% of the atoms' spin on one W, it has 6 Se at 2.55 to 2.65 Å. At a charge of +1, with one unpaired electron and 52% of the atoms' spin on one W, it has 4 Se at 2.33 to 2.66 Å and 2 As at 2.55 Å, and one As atom has moved 1.0 Å away from it. At a charge of 0, it has 4 Se at 2.32 to 2.67 Å and 2 As at 2.47 to 2.55 Å, and one As atom has moved 1.0 Å away from it. At a charge of −2, it has 4 Se at 2.25 to 2.70 Å and 3 As at 2.56 to 2.63 Å, and one As atom has moved 1.2 Å off its site.", "At a charge of −4 it can rearrange, but the best such structure that was found misses being stable by 0.70 eV where it comes nearest: it has 3 Se at 2.31 to 2.62 Å and 4 As at 2.56 to 2.63 Å, and one Se atom has moved 1.3 Å away from it.", "The defect's own relaxation in DD-RSH-CAM gained 0.06 eV at +6, 0.05 eV at +5, 0.03 eV at +4, 0.03 eV at +3, 0.05 eV at +2, 0.03 eV at +1, 0.03 eV at 0, 0.04 eV at −1, 0.03 eV at −2, 0.32 eV at −3 and 0.06 eV at −4.", "At a charge of +1 the defect can capture an electron from the conduction-band bottom, which frees 1.13 eV. The atoms then move, by 2.7 amu^½ Å in mass-weighted distance, and give 0.16 eV to phonons, so the emission peaks at 0.97 eV. Of that relaxation, 0.03 eV is the correction for the cell's size, mostly for the ions' polarisation beyond it. The motion and its forces are only those within the cell. By the forces that set off that motion, the phonons' mean energy is 19 meV, and so the Huang–Rhys factor is 8.3. That makes the band 0.13 eV wide at half its height in the cold, and 0.22 eV at 300 K. The two states' parabolas cross 1.5 eV up, which is the classical barrier to capture without light. Any error in DD-RSH-CAM's gap passes into these energies. Stiff modes rule the phonons' mean energy, so the Huang–Rhys factor is a lower bound. This isn't the light of a transition within W's own d or f shells, which wasn't calculated. This hybrid's light, as it's calculated here, wasn't checked against measurement.", "At a charge of +6, +4, +2, 0, −2 and −4 at least one starting structure didn't settle, or moved atoms too far out for this cell, and is left out. Where W has a partly filled d or f shell, its levels are less sure, since its starting structures and spins come from semilocal functionals, and a hybrid too can misplace such a shell.", "The charge +2 is stable by only 0.03 eV, which is within this method's error, so it may not be stable at all."]}, "run_times": ["HSE06 single point, with a search for lower states, in our DFT code, 2 runs (60 to 61 atoms): 424 to 469 s each on 8 vCPUs (Intel Xeon).", "HSE06 relaxation, with a search for lower states, in our DFT code, 18 runs (60 to 61 atoms): 377 to 4,901 s each on 8 vCPUs (AMD EPYC, Intel Xeon).", "HSE06 band edges of the host in our DFT code, 2 runs (20 atoms): 47 to 55 s each on 16 vCPUs (AMD EPYC, Intel Xeon).", "HSE06 relaxation of the host's own cell in our DFT code (20 atoms): 133 s on 8 vCPUs (Intel Xeon).", "DD-RSH-CAM single point, with a search for lower states, in our DFT code, 2 runs (60 to 61 atoms): 515 to 581 s each on 8 vCPUs (AMD EPYC, Intel Xeon).", "DD-RSH-CAM relaxation, with a search for lower states, in our DFT code, 18 runs (60 to 61 atoms): 759 to 9,843 s each on 8 vCPUs (AMD EPYC, Intel Xeon).", "DD-RSH-CAM band edges of the host in our DFT code, 2 runs (20 atoms): 36 to 51 s each on 16 vCPUs (AMD EPYC).", "DD-RSH-CAM relaxation of the host's own cell in our DFT code (20 atoms): 84 s on 8 vCPUs (AMD EPYC).", "HSE06 single point of a reference in our DFT code (1 atoms): 14 s on 8 vCPUs (AMD EPYC).", "r²SCAN+rVV10 single point, with a search for lower states, in our DFT code, 6 runs (60 to 61 atoms): 83 to 717 s each on 8 vCPUs (AMD EPYC, Intel Xeon).", "r²SCAN+rVV10 single point of a reference in our DFT code (1 atoms): 3 s on 8 vCPUs (AMD EPYC).", "G₀W₀ of the host in our DFT code (20 atoms): 68 s on 16 vCPUs (Intel Xeon).", "G₀W₀ of a doped supercell in our DFT code, 3 runs (61 atoms): 427 to 451 s each on 16 vCPUs (Intel Xeon)."]}